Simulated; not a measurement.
{"property": "hyperfine couplings of a paramagnetic defect, as ESR and ENDOR would see them", "host": "wurtzite ZnO", "formula": "ZnO", "defect": "a vacancy of Zn next to an interstitial H", "symbol": "v_Zn–H_i", "charge": 0, "spin_S": "1/2", "method": "Every coupling is calculated by DFT, and not measured, in the plane-wave PAW program VASP 6.6.1 (a patched build), with the tensors as in Szász, Hornos, Marsman and Gali (Phys. Rev. B 88, 075202). Each is under its method's name: the screened hybrid HSE06; DD-PBE0, an unscreened hybrid with a share of 1/ε∞ = 0.229 of exact exchange (with ε∞ from r²SCAN in our DFT code); the meta-GGA r²SCAN; or the GGA PBEsol. With less exact exchange a trapped carrier tends to spread further. The cell has 140 sites, on r²SCAN's lattice from our DFT code, with the Γ point alone, a cutoff of 400 eV and the PAW files H, O and Zn_GW. The starting structure and the spin came from an earlier search over sites, shapes and spins, in r²SCAN and HSE06 in our DFT code. HSE06 relaxed it at that spin, aiming at forces under 0.05 eV/Å. Each method was then made self-consistent at that one structure and spin, from HSE06's orbitals. To show the one k-point's error, which is probably smaller in the hybrids, PBEsol was also run on a 2×2×2 Monkhorst–Pack mesh. The contact term includes VASP's perturbative term for the core's polarisation at O, which VASP finds with a GGA's potential in every method. It leaves out the frozen core's polarisation at Zn. The calculation is scalar-relativistic, with no spin–orbit coupling, and so has no g shift and no orbital term. It has no vibrations either. Nuclear spins, moments and abundances are from EasySpin's table, after Stone (IAEA INDC(NDS)-0658 and 0650). For Zn the quadrupole moment is from Stone's later table (INDC(NDS)-0833).", "lab_check": "For nuclei other than transition-metal guests' own, the method passed its check against 73 measured couplings of 45 centres: HSE06's median error in a coupling's size was 7%, with 65 within 30%. DD-PBE0's was 7%, r²SCAN's 10% and PBEsol's 19%. HSE06's median error in 16 measured quadrupole couplings' sizes was 8%, and 58 of 71 centres had the point group of their source's model. Signs weren't checked, and many of the measured values were read from abstracts or from others' tables. Another 8 measured centres have no finished calculation.", "known_error": "In tests in HSE06 on a few centres, the largest coupling of the atom with the most spin changed by up to 7% in a cell twice as large (5 centres, in SiC, AlN, Si₃N₄ and HfO₂), by up to 3% with a higher cutoff and finer grids (9 centres), and by under 1% when relaxed further (10). In the first two of those tests, weaker couplings changed by up to 11% and 6%. All of those were at the Γ point. For five more centres in smaller cells of InGaZnO₄, In₂O₃ and ZnO, three of them at a mean-value point, the higher cutoff and finer grids changed none by over 4%. In narrower gaps the spin reaches further, and the errors are larger: for Se⁺ in Si, in PBEsol, 512 sites on a mesh changed the nearest Si's coupling by about 20%, and a weaker one by over a factor of two. Each PAW file was tested on a few small radicals or free ions, against all-electron X2C in PySCF in the same functional, with the coupling's operator by our own code. Each isotope below has VASP's error in a for the worst test with s-like spin, and for the worst with pure p or d spin, whose a comes from polarisation alone, where there was such a test. Those errors are percentages of the all-electron HSE06 value, and a positive one lies on the side away from zero. With p or d spin, much of r²SCAN's and PBEsol's difference from HSE06 in a is this error in the core's treatment, so b and the atoms' spins compare the functionals more fairly. The field gradients weren't tested in that way. Quadrupole couplings of B, Zn, Ga, Ge and In may be somewhat off. Searching 61 defects again, with three times the random moves, found a lower state at 7 of their 183 stable charges (4%).", "definitions": "Couplings are for H = S·A·I, with the state's whole spin S, and include the sign of the isotope's magnetic moment. The isotropic part a is the contact term. The axial part b is half of the dipolar principal value of largest size, so an axial tensor has a + 2b along its axis and a − b across it. At g = 2, 28.0 MHz splits a line by 1 mT. Vzz is the electric field gradient's principal value of largest size, and η is |Vxx − Vyy|/|Vzz|. In the methods other than HSE06, b and Vzz are from the principal values whose axes lie nearest to HSE06's. An atom's spin is the net spin, in electrons, of all the space that is nearer to it than to any other atom, so a vacancy's is shared among its neighbours. The parts by angular momentum are those within its PAW sphere, which misses much of a diffuse orbital and can take in some of a neighbour's. Places are in Å from the defect's middle. They and the axes are in the Cartesian frame of the primitive cell below. A small v is a vacancy.", "structure_in_HSE06": {"in_words": "One H lies between the sites, with 1 O at 0.98 Å. A 4-fold site of Zn is empty, 0.98 Å from the H.", "atoms_as_element_x_y_z_spin": ["H -0.44 0.18 -0.13 0.00", "O -1.17 0.72 -0.49 0.00", "O 0.42 -2.07 -0.53 0.02", "O 0.42 -0.15 2.15 0.02", "O 2.27 0.88 -0.59 0.84", "Zn -2.86 -0.23 0.16 0.00", "Zn -1.16 0.72 -2.53 0.00", "Zn -1.17 2.65 0.17 0.00"]}, "spin_on_all_atoms_by_element": {"HSE06": {"H": 0.0, "O": 0.98, "Zn": 0.02}, "DD-PBE0": {"H": 0.0, "O": 0.98, "Zn": 0.02}, "r²SCAN": {"H": 0.0, "O": 0.9, "Zn": 0.1}, "PBEsol": {"H": 0.0, "O": 0.85, "Zn": 0.15}, "PBEsol on the mesh": {"H": 0.0, "O": 0.86, "Zn": 0.14}}, "isotopes": {"¹H": {"I": "1/2", "γ/2π_MHz/T": 42.577, "natural_abundance_percent": 99.9885, "tests_on_radicals": {"with s-like spin": {"all_electron_a_in_HSE06_MHz": 1440, "VASP's_error_percent": {"HSE06": 0, "r²SCAN": 1, "PBEsol": 0}}}}, "¹⁷O": {"I": "5/2", "γ/2π_MHz/T": -5.774, "Q_barn": -0.0256, "natural_abundance_percent": 0.038, "tests_on_radicals": {"with s-like spin": {"all_electron_a_in_HSE06_MHz": -275, "VASP's_error_percent": {"HSE06": 3, "r²SCAN": 15, "PBEsol": 6}}, "with pure p spin": {"all_electron_a_in_HSE06_MHz": -58.8, "VASP's_error_percent": {"HSE06": 5, "r²SCAN": 69, "PBEsol": 19}}, "VASP's_error_in_b_in_HSE06_percent": 2}}, "⁶⁷Zn": {"I": "5/2", "γ/2π_MHz/T": 2.669, "Q_barn": 0.122, "natural_abundance_percent": 4.1, "tests_on_radicals": {"with s-like spin": {"all_electron_a_in_HSE06_MHz": 577, "VASP's_error_percent": {"HSE06": -2, "r²SCAN": -1, "PBEsol": 0}}, "VASP's_error_in_b_in_HSE06_percent": 3}}}, "about_the_shells": "No symmetry was imposed on the runs. The approximate point group has those of the crystal's operations that keep the nearby atoms within 0.07 Å (0.2 Å in a flexible network, if its bonds match), and the main spins and their couplings within 15%, in HSE06 or on a mesh if one was run. Spins and tensors are averaged over it, since the supercell and its k-point often have less symmetry than the defect. Where they split like nuclei by more than that, the group found is too low. A shell is the nuclei of one element that lie about as far from the defect's middle and whose principal values match within about 5% of the largest, by symmetry or by chance. Its values are their mean, and its place, neighbours and axis are those of one of them. Only the defect's own atoms, those with the most spin and the most strongly coupled are given, and none that lies nearly as close to the defect's image in the next cell. The values are for one frozen structure, whose spin can be gathered on fewer atoms than ESR finds. A real centre that hops or tunnels between like distortions shows their average, and one on another of the host's sites may differ.", "approximate_point_group": "C1", "shells": [{"nucleus": "¹H", "count": 1, "role": "the defect's own", "place_Å": "-0.44 0.18 -0.13", "from_the_nearest_atom_with_the_most_spin_Å": 2.83, "neighbours": "1 O at 0.98 Å", "spin_on_each_atom": {"HSE06": 0.0, "DD-PBE0": 0.0, "r²SCAN": -0.002, "PBEsol": -0.001, "PBEsol on the mesh": -0.001}, "isotropic_a_MHz": {"HSE06": 0.09, "DD-PBE0": 0.1, "r²SCAN": -0.07, "PBEsol": -0.19, "PBEsol on the mesh": -0.14}, "axial_b_MHz": {"HSE06": 3.22, "DD-PBE0": 3.14, "r²SCAN": 1.68, "PBEsol": 1.22, "PBEsol on the mesh": 1.25}, "principal_values_in_HSE06_MHz": [6.54, -3.27, -3.0], "axis_of_b_in_HSE06": "0.96 0.22 -0.15"}, {"nucleus": "¹⁷O", "count": 1, "role": "the one with the most spin in HSE06", "place_Å": "2.27 0.88 -0.59", "neighbours": "3 Zn at 2.00 to 2.01 Å", "spin_on_each_atom": {"HSE06": 0.837, "DD-PBE0": 0.819, "r²SCAN": 0.488, "PBEsol": 0.36, "PBEsol on the mesh": 0.382}, "spin_in_its_sphere_in_HSE06": {"s": 0.013, "p": 0.669}, "isotropic_a_MHz": {"HSE06": -53.1, "DD-PBE0": -50.3, "r²SCAN": -59.2, "PBEsol": -15.2, "PBEsol on the mesh": -16.0}, "core's_part_of_a_in_HSE06_MHz": 106, "axial_b_MHz": {"HSE06": -123, "DD-PBE0": -121, "r²SCAN": -72.3, "PBEsol": -51.5, "PBEsol on the mesh": -54.2}, "principal_values_in_HSE06_MHz": [-299, 70.1, 69.8], "axis_of_b_in_HSE06": "0.79 0.50 -0.35", "quadrupole_coupling_eQVzz/h_MHz": {"HSE06": -13.0, "DD-PBE0": -12.7, "r²SCAN": -5.43, "PBEsol": -2.47, "PBEsol on the mesh": -2.84}, "η_in_HSE06": 0.01}, {"nucleus": "⁶⁷Zn", "count": 1, "place_Å": "2.05 2.71 0.18", "from_the_nearest_atom_with_the_most_spin_Å": 2.0, "neighbours": "4 O at 1.94 to 2.00 Å", "spin_on_each_atom": {"HSE06": 0.006, "DD-PBE0": 0.007, "r²SCAN": 0.012, "PBEsol": 0.014, "PBEsol on the mesh": 0.015}, "spin_in_its_sphere_in_HSE06": {"s": -0.005, "p": -0.006, "d": 0.017}, "isotropic_a_MHz": {"HSE06": -19.7, "DD-PBE0": -19.8, "r²SCAN": -18.9, "PBEsol": -13.1, "PBEsol on the mesh": -13.5}, "axial_b_MHz": {"HSE06": -1.92, "DD-PBE0": -2.02, "r²SCAN": -2.29, "PBEsol": -2.13, "PBEsol on the mesh": -2.21}, "principal_values_in_HSE06_MHz": [-23.6, -18.3, -17.3], "axis_of_b_in_HSE06": "0.51 -0.29 0.81", "quadrupole_coupling_eQVzz/h_MHz": {"HSE06": 14.2, "DD-PBE0": 14.1, "r²SCAN": 10.4, "PBEsol": 9.1, "PBEsol on the mesh": 9.34}, "η_in_HSE06": 0.29}, {"nucleus": "⁶⁷Zn", "count": 1, "place_Å": "3.74 -0.25 0.17", "from_the_nearest_atom_with_the_most_spin_Å": 2.0, "neighbours": "4 O at 1.94 to 2.00 Å", "spin_on_each_atom": {"HSE06": 0.005, "DD-PBE0": 0.005, "r²SCAN": 0.01, "PBEsol": 0.012, "PBEsol on the mesh": 0.012}, "spin_in_its_sphere_in_HSE06": {"s": -0.005, "p": -0.007, "d": 0.016}, "isotropic_a_MHz": {"HSE06": -17.9, "DD-PBE0": -18.0, "r²SCAN": -17.0, "PBEsol": -12.2, "PBEsol on the mesh": -12.5}, "axial_b_MHz": {"HSE06": -1.66, "DD-PBE0": -1.73, "r²SCAN": -1.74, "PBEsol": -1.61, "PBEsol on the mesh": -1.58}, "principal_values_in_HSE06_MHz": [-21.3, -17.1, -15.5], "axis_of_b_in_HSE06": "0.02 0.54 0.84", "quadrupole_coupling_eQVzz/h_MHz": {"HSE06": 14.0, "DD-PBE0": 13.9, "r²SCAN": 10.7, "PBEsol": 9.56, "PBEsol on the mesh": 9.61}, "η_in_HSE06": 0.42}, {"nucleus": "⁶⁷Zn", "count": 1, "place_Å": "2.04 0.73 -2.58", "from_the_nearest_atom_with_the_most_spin_Å": 2.01, "neighbours": "4 O at 1.93 to 2.01 Å", "spin_on_each_atom": {"HSE06": 0.008, "DD-PBE0": 0.009, "r²SCAN": 0.015, "PBEsol": 0.017, "PBEsol on the mesh": 0.017}, "spin_in_its_sphere_in_HSE06": {"s": -0.005, "p": -0.006, "d": 0.019}, "isotropic_a_MHz": {"HSE06": -18.5, "DD-PBE0": -18.6, "r²SCAN": -17.6, "PBEsol": -12.1, "PBEsol on the mesh": -12.5}, "axial_b_MHz": {"HSE06": 2.32, "DD-PBE0": 2.43, "r²SCAN": 2.63, "PBEsol": 2.38, "PBEsol on the mesh": 2.4}, "principal_values_in_HSE06_MHz": [-21.1, -20.5, -13.8], "axis_of_b_in_HSE06": "0.59 0.35 0.73", "quadrupole_coupling_eQVzz/h_MHz": {"HSE06": 14.4, "DD-PBE0": 14.2, "r²SCAN": 8.86, "PBEsol": 7.26, "PBEsol on the mesh": 7.57}, "η_in_HSE06": 0.07}, {"nucleus": "¹⁷O", "count": 1, "place_Å": "3.68 3.55 -0.50", "from_the_nearest_atom_with_the_most_spin_Å": 3.02, "neighbours": "4 Zn at 1.95 to 1.99 Å", "spin_on_each_atom": {"HSE06": 0.034, "DD-PBE0": 0.036, "r²SCAN": 0.044, "PBEsol": 0.041, "PBEsol on the mesh": 0.042}, "spin_in_its_sphere_in_HSE06": {"s": 0.001, "p": 0.032}, "isotropic_a_MHz": {"HSE06": -4.14, "DD-PBE0": -3.8, "r²SCAN": -4.89, "PBEsol": -1.38, "PBEsol on the mesh": -1.81}, "core's_part_of_a_in_HSE06_MHz": 5.35, "axial_b_MHz": {"HSE06": -6.36, "DD-PBE0": -6.68, "r²SCAN": -7.75, "PBEsol": -6.92, "PBEsol on the mesh": -6.82}, "principal_values_in_HSE06_MHz": [-16.9, 2.25, 2.2], "axis_of_b_in_HSE06": "0.62 0.78 -0.07", "quadrupole_coupling_eQVzz/h_MHz": {"HSE06": -0.69, "DD-PBE0": -0.72, "r²SCAN": -0.68, "PBEsol": -0.56, "PBEsol on the mesh": -0.57}, "η_in_HSE06": 0.35}, {"nucleus": "¹⁷O", "count": 1, "place_Å": "5.29 0.75 -0.50", "from_the_nearest_atom_with_the_most_spin_Å": 3.03, "neighbours": "4 Zn at 1.96 to 1.99 Å", "spin_on_each_atom": {"HSE06": 0.029, "DD-PBE0": 0.03, "r²SCAN": 0.036, "PBEsol": 0.034, "PBEsol on the mesh": 0.035}, "spin_in_its_sphere_in_HSE06": {"s": 0.001, "p": 0.027}, "isotropic_a_MHz": {"HSE06": -3.25, "DD-PBE0": -2.99, "r²SCAN": -3.69, "PBEsol": -0.78, "PBEsol on the mesh": -1.27}, "core's_part_of_a_in_HSE06_MHz": 4.52, "axial_b_MHz": {"HSE06": -5.45, "DD-PBE0": -5.71, "r²SCAN": -6.51, "PBEsol": -5.82, "PBEsol on the mesh": -5.66}, "principal_values_in_HSE06_MHz": [-14.2, 2.24, 2.16], "axis_of_b_in_HSE06": "0.98 0.17 -0.08", "quadrupole_coupling_eQVzz/h_MHz": {"HSE06": -0.57, "DD-PBE0": -0.6, "r²SCAN": -0.66, "PBEsol": -0.63, "PBEsol on the mesh": -0.57}, "η_in_HSE06": 0.3}, {"nucleus": "¹⁷O", "count": 2, "place_Å": "0.42 -0.15 2.15", "from_the_nearest_atom_with_the_most_spin_Å": 3.46, "neighbours": "3 Zn at 1.90 to 1.91 Å", "spin_on_each_atom": {"HSE06": 0.018, "DD-PBE0": 0.021, "r²SCAN": 0.046, "PBEsol": 0.044, "PBEsol on the mesh": 0.052}, "spin_in_its_sphere_in_HSE06": {"s": 0.001, "p": 0.017}, "isotropic_a_MHz": {"HSE06": -3.08, "DD-PBE0": -3.14, "r²SCAN": -6.48, "PBEsol": -2.75, "PBEsol on the mesh": -3.1}, "core's_part_of_a_in_HSE06_MHz": 2.75, "axial_b_MHz": {"HSE06": -3.32, "DD-PBE0": -3.67, "r²SCAN": -7.51, "PBEsol": -6.86, "PBEsol on the mesh": -7.06}, "principal_values_in_HSE06_MHz": [-9.73, 0.25, 0.23], "axis_of_b_in_HSE06": "-0.43 -0.29 0.86", "quadrupole_coupling_eQVzz/h_MHz": {"HSE06": 2.89, "DD-PBE0": 2.87, "r²SCAN": 2.71, "PBEsol": 2.83, "PBEsol on the mesh": 2.68}, "η_in_HSE06": 0.1}], "agreement_between_methods": {"about": "Each is against HSE06. The overlap is 1 − Σ|s − s′|/Σ(|s| + |s′|) over all atoms, and is 1 where their spins are the same. The counts and the mean are over the shells above that have a principal value of 5 MHz or more in HSE06, and the mean is of the changes' sizes, in the principal value whose axis lies nearest to that of HSE06's largest. DD-PBE0 has nearly HSE06's share of exact exchange in this host, so their agreement is little test.", "DD-PBE0": {"overlap_of_the_atoms'_spins": 0.98, "shells_with_the_same_sign_of_a": "8 of 8", "same_strongest_shell": true, "mean_change_in_the_largest_principal_value_percent": 2}, "r²SCAN": {"overlap_of_the_atoms'_spins": 0.65, "shells_with_the_same_sign_of_a": "7 of 8", "same_strongest_shell": true, "mean_change_in_the_largest_principal_value_percent": 32}, "PBEsol": {"overlap_of_the_atoms'_spins": 0.53, "shells_with_the_same_sign_of_a": "7 of 8", "same_strongest_shell": true, "mean_change_in_the_largest_principal_value_percent": 39}}, "host_crystal": {"space_group": "P6_3mc", "primitive_cell_Å": ["3.2354 0.0000 0.0000", "-1.6177 2.8020 0.0000", "0.0000 0.0000 5.2115"], "supercell_matrix": [[2, 4, -1], [1, -3, -1], [-4, -3, -1]], "nearest_image_Å": 12.4}, "run_times": ["a rough start in PBEsol or PBEsol+U, an HSE06 relaxation, and the couplings in HSE06 and then in the three other methods, and in PBEsol on a mesh, in VASP (140 atoms): 5,116 s on 32 vCPUs (AMD EPYC)."]}